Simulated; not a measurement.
{"formula": "CsSCN", "space_group": "Pnma", "property": "the elastic constants, and the bulk, shear and Young's moduli", "method": {"name": "small strains, starting from the crystal as relaxed in revPBE", "program": "our DFT code", "run_in": "revPBE", "as_run": ["Our DFT code strained the relaxed crystal, in revPBE."], "by_quantity": ["elastic constant C₁₁, elastic constant C₁₂, elastic constant C₁₃, elastic constant C₃₃, elastic constant C₄₄, elastic constant C₆₆: revPBE; from a calculation that gave no moduli"], "in_general": "The cell is strained slightly along each independent direction, its atoms are relaxed, and the elastic constants are read from the stresses, in the ground state's own method and magnetic order. The moduli are Hill's means for a dense polycrystal at 0 K. They say how a perfect crystal gives at first, and nothing of when it yields or breaks. Our DFT code, VASP or ABINIT gives the forces and stresses, and our own scripts fit the constants to them. Outside our DFT code they also relax the atoms, and they correct VASP's stress for its cutoff."}, "notes": ["Our DFT code strained the relaxed crystal, in revPBE."], "values": {"bulk_modulus_in_GPa": null, "shear_modulus_in_GPa": null, "Young's_modulus_in_GPa": null}, "structure": {"cell": {"a": 8.605, "b": 7.575, "c": 9.044}, "sites": [["Cs", "4c", 0.2598, 0.25, 0.0608], ["C", "4c", 0.2909, 0.25, 0.4958], ["N", "4c", 0.3864, 0.25, 0.4007], ["S", "4c", 0.1576, 0.25, 0.6272]], "relaxed_in": "revPBE", "starting_structure": "a calculated one from the Materials Project"}, "notes_on_the_results": {"notes": ["Elastic constants in GPa (atoms relaxed under strains of about 1%, x along a and y in the plane of a and b): C₁₁ = 9.7, C₁₂ = 1.1, C₁₃ = 4.7, C₂₂ = 7.7, C₂₃ = 2.1, C₃₃ = 7.2, C₄₄ = 1.2, C₅₅ = 2.5, C₆₆ = −2.2.", "The crystal is mechanically unstable, and has no moduli: the strain ε₆ lowers its energy."], "on_the_method": {"caveats": ["The crystal is mechanically unstable, and has no moduli: the strain ε₆ lowers its energy."]}}, "run_times": {"this_calculation": ["Our DFT code, revPBE relaxation in a fixed cell for the elastic constants, 6 runs (16 atoms, 36 k-points): from 9 s (6 steps) to 17 s (5 steps) on 16 vCPUs, summing to 79 s.", "Our DFT code, revPBE relaxation in a fixed cell for the elastic constants (16 atoms, 36 k-points, 1 step): 12 s on 4 vCPUs (Intel Xeon).", "Together these used 22 vCPU-minutes."]}}